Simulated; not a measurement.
{"formula": "Fe2MnAl", "space_group": "I4mm", "property": "dilute substitutional solute", "of": {"solute": "Rh"}, "method": {"name": "r²SCAN supercell, relaxed in a fixed cell and corrected for its strain", "program": "dft", "known_error": "In pure non-magnetic metals, plain r²SCAN missed 22 measured heats of solution by 0.13 eV on average and up to 0.5, 32 changes of volume by 0.6 Å³ and up to 3.8, with transition metals' the worst, and 18 bindings with a vacancy by 0.07 eV and up to 0.2, and all three heats at saturation were 0.3 to 0.7 eV too high; no compound was checked; no magnet was checked in this functional."}, "notes": ["One atom of Rh took the place of one of Fe or Mn or Al in an antiferromagnetic supercell of 64 atoms that repeats every 10.2 Å, and the atoms were relaxed in the fixed cell. Each of three unlike sites was calculated.", "The remaining notes are on the crystal's structure and ground state.", "r²SCAN puts the magnetic metals Cr, Fe and Co too low in energy beside many of their compounds, so one that has been made can seem unstable, most of all where that element is among its competing phases.", "A non-collinear magnetic order, of which none was calculated, may be lower.", "r²SCAN can give a metal moments that are too large, or that the real one lacks, and can choose the wrong order."], "caution": "The crystal's structure or ground state is in some doubt; see the notes after the results.", "structure": {"cell": {"a": 3.622, "c": 7.718}, "sites": [["Fe", "4b", 0, 0.5, 0], ["Mn", "2a", 0, 0, 0.2472], ["Al", "2a", 0, 0, 0.7485]], "relaxed_in": "r²SCAN", "starting_structure": "a calculated one from the Materials Project"}, "values": {"replaces": "Fe", "heat_of_solution_from_its_element_eV": -1.04, "chemical_potential_of_the_replaced_atom_for_that_heat_from_its_element_eV": -0.05, "heat_of_solution_at_saturation_eV": 0.67, "change_of_volume_Å3_per_solute_atom": 3.6, "solute_moment_μB": 0.3}, "ground_state": {"method": "r²SCAN", "program": "dft", "energy_above_hull_meV_per_atom": 85, "magnetic_order": "antiferromagnetic"}, "notes_on_the_results": {"notes": ["Its heat of solution on Fe is −1.04 eV, counted from fcc Rh (space group Fm-3m), so dissolving it gives off heat. By these energies the host lies above a mixture of other phases, and so can't grow in equilibrium. The conditions that those would set stand in for its growth, and of them the one that favours the solute most is taken, with a chemical potential, counted from the element at 0 K, of −0.05 eV for Fe, in equilibrium with solid Fe₃Al from our own calculations, solid Mn₃Al from our own calculations and solid MnAl from the Materials Project. The heat would be −0.81 eV on Mn and −0.57 eV on Al, in the growth that favours each. So those differences needn't be site preferences. The Rh prefers the site of Fe to that of Mn by 0.23 eV where the host is grown poorest in Fe or Mn or Al. At saturation the heat on Fe is 0.67 eV, with chemical potentials, counted from the elements at 0 K, of −1.70 eV for Rh and −0.04 eV for Fe, in equilibrium with solid Fe₃Al from our own calculations, solid Fe₅Al (structure by analogy) and solid RhAl from the Materials Project. That heat depends on how stable solid Fe₃Al and solid Fe₅Al really are, for which only a predicted structure was used. The higher the heat at saturation, the less dissolves. The host lies 85 meV per atom above its competing phases of other formulas, and is taken as level with them for the chemical potentials, which is a convention: setting them by the host and some of those phases could move a heat by many times that much.", "With the Rh on Fe, relaxing moves the nearest atoms: 4 Fe by 0.07 Å outwards; 4 Mn by under 0.01 Å on average; 4 Al by 0.01 Å inwards. The Rh stays on the site, and as nearest neighbours has 4 Fe at 2.63 Å, 4 Mn at 2.64 Å and 4 Al at 2.64 Å. By the cell's stress and the host's bulk modulus, each atom of Rh would swell the crystal by 3.6 Å³, or 29% of a mean atom's volume. The Rh has a moment of 0.28 μB. A real solute's may fluctuate or be screened, which this calculation can't show, and its size and heat depend on it. The cell has a net moment of 1.84 μB, against the solute's.", "On Mn the Rh would change the volume by +2.0 Å³, has next to no moment, and has 4 Al at 2.52 Å and 8 Fe at 2.69 Å. On Al it would change the volume by +2.8 Å³, has a moment of 0.14 μB, and has 4 Mn at 2.52 Å and 8 Fe at 2.60 to 2.74 Å.", "No site between the atoms was calculated. Each cell was relaxed again after the Rh had been pushed 0.3 Å off its place, so that no symmetry could hold it. That gained no more than 0.02 eV. A lower form may still have been missed. Zero-point motion and the entropy of vibrations are left out.", "The remaining notes are on the crystal's structure and ground state.", "The crystal's structure is within 0.1 Å of space group I4/mmm.", "The crystal's relaxation began in space group Fm-3m with 4 atoms in the primitive cell, and didn't keep that symmetry.", "Another structure of this formula, one from the Materials Project in space group F-43m, lies 71 meV per atom below the crystal."]}, "run_times": {"this_property": ["Choice of a supercell: 3 s on 16 vCPUs (AMD EPYC).", "r²SCAN single point (8 atoms, 1,600 k-points, spin-polarised): 12 s on 16 vCPUs (AMD EPYC).", "r²SCAN single point, 11 runs (spin-polarised): from 12 s (8 atoms, 1,600 k-points) to 4.7 min (64 atoms, 200 k-points) on 16 vCPUs, summing to 16 min.", "r²SCAN relaxation in a fixed cell, 9 runs (64 atoms, 3×3×3 k-mesh, spin-polarised): from 55 s (4 steps) to 3.6 min (6 steps) on 16 vCPUs (AMD EPYC), summing to 18 min.", "Together these used 9.2 vCPU-hours.", "Its runs, timed or not, include those on the perfect crystal, but not any shared ones behind its elements' energies and its competing phases."]}}